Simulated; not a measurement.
{"formula": "Rb2AuNpO6", "space_group": "I4/mmm", "property": "Mössbauer parameters", "of": {"nucleus": "197Au"}, "method": {"name": "r²SCAN", "program": "dft", "known_error": "Those of linear gold(I) were 11 to 38% too small, and those of square-planar gold(III) up to 1.9 mm/s off, most of all where the measured one is near zero."}, "notes": ["Spin–orbit coupling is left out, which can move the gradients at and beside Au and Np. In our tests it moved some heavy elements' by next to nothing, and Bi's in Bi₂Se₃ by over half.", "The remaining notes are on the crystal's structure and ground state.", "Where empty 5f levels set the gap, that in r²SCAN can be far narrower than a hybrid functional's, and we haven't tested it against measurement.", "With spin–orbit coupling a gap in r²SCAN is usually too narrow, so it needn't be nearer the real one than the gap without."], "values": {"sites": {"Au": {"isomer_shift_mm_per_s": null, "quadrupole_splitting_mm_per_s": 0.69, "Vzz_1e21_V_per_m2": 6.55, "asymmetry": 0, "Vzz_axis": "along c"}}}, "structure": {"cell": {"a": 5.761, "c": 9.951}, "sites": [["Rb", "4d", 0, 0.5, 0.25], ["Au", "2a", 0, 0, 0], ["Np", "2b", 0, 0, 0.5], ["O", "4e", 0, 0, 0.3143], ["O", "8h", 0.2426, 0.2426, 0]], "relaxed_in": "r²SCAN", "starting_structure": "a calculated one from the Alexandria database"}, "ground_state": {"method": "r²SCAN", "program": "dft", "energy_above_hull_meV_per_atom": 21, "magnetic_order": "none"}, "notes_on_the_results": {"notes": ["The parameters are for atoms at rest. Velocities are for the γ ray of 77.3 keV. The splitting has the sign of eQVzz, for the ground level's tabulated quadrupole moment Q of +547 mb (Stone, IAEA, INDC(NDS)-0833, 2021).", "At Au the isomer shift comes out as +1.26 mm/s.", "By Löwdin's projections in the DFT code, Au's d orbitals hold 8.94 electrons, and dxy + dx²−y² − (dxz + dyz)/2 − dz² is −0.71, with z along the axis of Vzz. These counts move charge from anions to cations, so they compare only between sites with like neighbours, and to about 0.03 electron. A positive imbalance makes Vzz more positive, but uneven p orbitals, which aren't counted, often outweigh it.", "The isomer shift is against a source in Pt, from the density at the nucleus by a straight line that is fitted to the measured shifts of 12 sites. It misses those by nearly a fifth of their range, so the shift isn't given as a value."]}, "run_times": {"this_property": ["r²SCAN single point with electric field gradients (10 atoms, 245 k-points): 15 s on 4 vCPUs (Intel Xeon).", "r²SCAN single point (10 atoms, 245 k-points): 20 s on 4 vCPUs (Intel Xeon).", "Together these used 2.3 vCPU-minutes."]}}